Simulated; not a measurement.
{"formula": "C20H31N8O11V3Zn2", "space_group": "P1", "property": "surface energy and band edges", "of": {"face": "(1 0 1)", "terminations": ["H (out of OH2), with N (out of HN) at 0.15 Å, 2 H (out of VOH2) at 0.26 Å, CH at 0.68 Å, CHN at 0.84 Å, C at 0.95 Å, CH (out of CH2N) at 1.20 Å, CH2 (out of CH3) at 1.52 Å, C3N (out of OC5N) at 1.99 Å, CN at 2.25 Å, H at 2.36 Å, 2 H at 2.55 Å, OCHN at 2.80 Å, C at 3.05 Å, H (out of CHN) at 3.16 Å, 2 C at 3.33 Å, H at 3.55 Å, VH2 at 3.69 Å, VO3H2N (out of VO3H3N) at 4.06 Å and C at 4.25 Å beneath it as cut", "H (out of VO3H3N), with CN (out of CHN) at 0.84 Å, OC2 (out of OC5N) at 2.05 Å, H at 2.34 Å, H (out of CH3) at 2.54 Å, HN (out of CH2N) at 2.81 Å, VO (out of VOH2) at 3.73 Å, H (out of HN) at 3.93 Å, OH (out of OH2) at 4.06 Å and OC at 4.26 Å beneath it as cut"]}, "method": {"name": "r²SCAN+rVV10 on a slab", "program": "dft"}, "notes": ["The cut isn't flat, but goes round some atoms.", "The cut breaks 2.7 Zn–N (1.99 Å) and 0.9 V–O (1.79 Å) bonds per nm², besides 0.9 H···O (1.75 Å) hydrogen bonds, for the two new faces together.", "The slab's two sides differ, so its energy and stress are their means, and any pair of numbers is in the order of the terminations.", "The slab is bare and stoichiometric. A learned potential (PET-OMat) chose its cut.", "The remaining notes are on the crystal's structure and ground state.", "The gap in r²SCAN+rVV10 is typically 20 to 30% too narrow, by our tests."], "caution": "Some of these results are doubtful; see the notes after them.", "structure": {"cell": {"a": 8.271, "b": 9.644, "c": 9.69, "alpha": 67.17, "beta": 83.82, "gamma": 83.66}, "sites": [["Zn", "1a", 0.0072, 0.0034, -0.0042], ["Zn", "1a", 0.2169, 0.2084, 0.6722], ["V", "1a", 0.1379, 0.9358, 0.5697], ["V", "1a", 0.4255, 0.1043, 0.3488], ["V", "1a", 0.847, 0.1006, 0.3066], ["C", "1a", 0.0145, 0.4091, 0.4161], ["C", "1a", 0.0389, 0.5091, 0.5777], ["C", "1a", 0.1986, 0.6959, 0.0519], ["C", "1a", 0.2305, 0.8005, 0.2083], ["C", "1a", 0.2863, 0.5927, 0.1642], ["C", "1a", 0.3928, 0.5967, 0.3985], ["C", "1a", 0.455, 0.3088, 0.8088], ["C", "1a", 0.5444, 0.9228, 0.9279], ["C", "1a", 0.5514, 0.6402, 0.8043], ["C", "1a", 0.5871, 0.2397, 0.6374], ["C", "1a", 0.5693, 0.636, 0.3711], ["C", "1a", 0.5773, 0.8078, 0.7316], ["C", "1a", 0.6507, 0.9695, 0.9965], ["C", "1a", 0.6824, 0.373, 0.9178], ["C", "1a", 0.6656, 0.5755, 0.261], ["C", "1a", 0.6996, 0.2797, 0.7058], ["C", "1a", 0.7081, 0.5409, 0.8509], ["C", "1a", 0.7952, 0.8794, 0.8455], ["C", "1a", 0.8428, 0.6124, 0.2327], ["C", "1a", 0.9482, 0.6116, 0.4681], ["O", "1a", 0.0874, 0.1892, 0.8651], ["O", "1a", 0.1372, 0.3624, 0.0274], ["O", "1a", 0.0935, 0.7636, 0.6612], ["O", "1a", 0.1748, 0.0057, 0.6972], ["O", "1a", 0.3159, 0.9366, 0.4468], ["O", "1a", 0.3532, 0.2261, 0.4239], ["O", "1a", 0.3887, 0.1729, 0.1709], ["O", "1a", 0.641, 0.0595, 0.3718], ["O", "1a", 0.8574, 0.2817, 0.2157], ["O", "1a", 0.9173, 0.0127, 0.1919], ["O", "1a", 0.9699, 0.0422, 0.4632], ["N", "1a", 0.0801, 0.3838, 0.5432], ["N", "1a", 0.164, 0.8251, 0.0814], ["N", "1a", 0.3053, 0.6612, 0.2617], ["N", "1a", 0.4342, 0.2584, 0.7029], ["N", "1a", 0.6136, 0.3229, 0.8139], ["N", "1a", 0.638, 0.8665, 0.8327], ["N", "1a", 0.8073, 0.9423, 0.9435], ["N", "1a", 0.9329, 0.5459, 0.3674], ["H", "1a", 0.0229, 0.3334, 0.3576], ["H", "1a", 0.0354, 0.3426, 0.0907], ["H", "1a", 0.0788, 0.5188, 0.6755], ["H", "1a", 0.1066, 0.2533, 0.918], ["H", "1a", 0.1581, 0.6854, 0.9544], ["H", "1a", 0.2207, 0.2938, 0.0907], ["H", "1a", 0.2263, 0.8787, 0.2639], ["H", "1a", 0.3316, 0.4773, 0.1868], ["H", "1a", 0.3272, 0.6389, 0.4799], ["H", "1a", 0.3601, 0.3335, 0.8831], ["H", "1a", 0.3858, 0.4749, 0.4402], ["H", "1a", 0.4131, 0.928, 0.9345], ["H", "1a", 0.4622, 0.6196, 0.9008], ["H", "1a", 0.463, 0.8731, 0.6941], ["H", "1a", 0.4953, 0.6124, 0.7218], ["H", "1a", 0.5746, 0.7586, 0.3317], ["H", "1a", 0.6045, 0.1982, 0.5481], ["H", "1a", 0.599, 0.3442, 0.0185], ["H", "1a", 0.612, 0.6255, 0.1522], ["H", "1a", 0.625, 1.0224, 0.077], ["H", "1a", 0.6227, 0.5863, 0.4801], ["H", "1a", 0.6595, 0.4532, 0.3001], ["H", "1a", 0.6647, 0.8318, 0.6339], ["H", "1a", 0.7623, 0.5655, 0.9363], ["H", "1a", 0.7981, 0.3069, 0.9482], ["H", "1a", 0.7979, 0.5648, 0.7547], ["H", "1a", 0.8308, 0.2771, 0.6922], ["H", "1a", 0.8516, 0.7339, 0.1917], ["H", "1a", 0.8951, 0.8407, 0.7847], ["H", "1a", 0.9054, 0.5712, 0.1497], ["H", "1a", 0.8978, 0.7247, 0.4499]], "relaxed_in": "r²SCAN+rVV10", "starting_structure": "a measured one from the Crystallography Open Database", "slab": {"atoms": 225, "thickness_A": 18.8, "surface_cell": {"a": 9.64, "b": 12.04, "gamma": 76.3}}}, "values": {"mean_surface_energy_J_per_m2": null, "ionisation_energy_eV": null, "electron_affinity_eV": null}, "ground_state": {"method": "r²SCAN+rVV10", "program": "dft", "energy_above_hull_meV_per_atom": 135, "magnetic_order": "none"}, "notes_on_the_results": {"notes": ["As cut, the slab has an electric field inside, from a polar cut or from charge that passes between its sides, and it wasn't relaxed. Another termination of this face needn't have one. Such a field tilts a slab's levels, and makes its energy depend on its thickness. So its figures are unreliable, and none is given as a value.", "The remaining notes are on the crystal's structure and ground state.", "Its volume ends 6% smaller than in the measured structure from which it began."], "on_the_method": {"known_error": "None applies, since it gives no value."}}, "run_times": {"this_property": ["The learned potential PET-OMat, first guess at the structure, which DFT may not use (75 atoms): 74 s on 4 vCPUs (AMD EPYC).", "The learned potential PET-OMat, screening and relaxations of candidate slabs, 10 runs: from 6 s (at most 128 atoms) to 25 min (at most 200 atoms, 11 faces) on 16 vCPUs, summing to 66 min.", "r²SCAN+rVV10 single point, 23 runs: from 15 s (75 atoms, 16 k-points) to 11 min (225 atoms, 42 k-points, cell with vacuum) on 16 vCPUs, summing to 91 min.", "r²SCAN+rVV10 relaxation in a fixed cell, 6 runs (cell with vacuum): from 1.8 min (150 atoms, 4 k-points, 14 steps) to 32 min (225 atoms, 16 k-points, 36 steps) on 16 vCPUs (AMD EPYC), summing to 60 min.", "HSE06 single point with band energies (75 atoms, 12 k-points, bands at 1 k-point): 46 s on 32 vCPUs (AMD EPYC).", "r²SCAN+rVV10 single point with band energies, 3 runs: from 12 s (75 atoms, 12 k-points, bands at 1 k-point) to 7.8 min (225 atoms, 30 k-points, bands at 14 k-points, cell with vacuum) on 16 vCPUs (AMD EPYC), summing to 8.4 min.", "HSE06 single point (150 atoms, 9 k-points, cell with vacuum): 10 min on 16 vCPUs (AMD EPYC).", "Together these used 63 vCPU-hours.", "These runs were for 5 cuts of its faces together."]}}